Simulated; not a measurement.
{"formula": "Ca2FeO4", "space_group": "Pbam", "property": "magnetic moments under pressure", "method": {"name": "r²SCAN+U (U = 2.5 eV on Fe), from cells of slightly less and more volume with the shape and atoms relaxed, at 0 K", "program": "dft", "known_error": "In our tests of r²SCAN on three strongly magnetic metals, the net moment's fall with pressure was within 12% of the measured one in two of them, but three times too small in YFe₂, and in 29 crystals whose d ln m/d ln V was 1 or more, another meta-GGA found no magnetic order in half, and typically differed by a factor of two in the rest."}, "notes": ["The remaining notes are on the crystal's structure and ground state.", "r²SCAN+U can choose the wrong magnetic order, or give one to a crystal that really has none."], "caution": "Some of these results are doubtful; see the notes after them.", "structure": {"cell": {"a": 5.728, "b": 9.077, "c": 3.215}, "sites": [["Ca", "4g", 0.0877, 0.3184, 0], ["Fe", "2b", 0, 0, 0.5], ["O", "4g", 0.2209, 0.0534, 0], ["O", "4h", 0.12, 0.8142, 0.5]], "relaxed_in": "r²SCAN+U (U = 2.5 eV on Fe)", "starting_structure": "a calculated one from the Open Quantum Materials Database"}, "values": {"log_moment_slope_with_log_volume": 0.09, "hydrostatic_bulk_modulus_GPa": 132}, "ground_state": {"method": "r²SCAN+U", "program": "dft", "energy_above_hull_meV_per_atom": 34, "magnetic_order": "ferromagnetic", "kind_of_order_is_decided_in_this_method": false}, "notes_on_the_results": {"notes": ["With 2% less and more volume (steps of 0.02 in ln V), and the shape and atoms relaxed, in the same magnetic order, the pressure changes by +2.75 and −2.51 GPa, which is a bulk modulus of 132 GPa. Each 1% of volume changes a by 0.34%, b by 0.30% and c by 0.36%.", "The integral of the spin density's size, which is 0.61 μB per atom, changes by −0.18% when squeezed and by +0.16% when stretched, so d ln m/d ln V is 0.09. The net moment doesn't change.", "A small strain leads to a lower energy, so the structure may be unstable, and these results are for it with its symmetry kept.", "The remaining notes are on the crystal's structure and ground state.", "Another structure of this formula, one built by analogy in space group Pbca, lies 33 meV per atom below the crystal.", "The magnetic order is undecided, since the lowest states are too close to rank with confidence.", "The gap depends on the order: in r²SCAN+U and on the same k-points, another state, with opposed spins and no net moment, has a gap of 0.28 eV.", "The crystal comes out as a metal with its U, which suits insulators: a U favours moments, and an order of charges or orbitals that would open a gap can be missed."]}, "run_times": {"this_property": ["r²SCAN+U relaxation in a fixed cell, 6 runs (14 atoms, 528 k-points, spin-polarised): from 23 s (1 step) to 65 s (4 steps) on 16 vCPUs (Intel Xeon), summing to 4.6 min."]}}